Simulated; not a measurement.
{"formula": "SbSe2", "space_group": "C2/m", "property": "Bader charges", "method": {"name": "r²SCAN+rVV10, with Bader's analysis of the density", "program": "our DFT code", "known_error": "In our tests on over 100 crystals, our DFT code's and VASP's mean charges of an element differed by 0.01 e in the median, and by about 0.3 e at most, in perchlorates, where our DFT code's match a calculation with all the electrons."}, "notes": ["Sites are numbered by element in the order of the structure's list, and are given only where an element's atoms differ by 0.05 e or more.", "A Bader charge is not an oxidation state: in a salt it's usually smaller, and in an alloy it also counts how the atoms share the space.", "Our own script averages the atoms' charges, and gives any maximum of the density on a bond between two like atoms of a non-metal or metalloid to those atoms.", "The values leave out spin–orbit coupling.", "The remaining notes are on the crystal's structure and ground state.", "Without spin–orbit coupling, a narrow gap in r²SCAN+rVV10 of a compound of Sb, Te, Hg or Tl can be too wide as well as too narrow."], "caution": "The crystal's structure or ground state is in some doubt; see the notes after the results.", "structure": {"cell": {"a": 11.286, "b": 4.031, "c": 7.951, "beta": 109.72}, "sites": [["Sb", "4i", 0.1056, 0, 0.3264], ["Se", "4i", 0.3463, 0, 0.3961], ["Se", "4i", 0.389, 0, 0.927]], "relaxed_in": "r²SCAN+rVV10", "starting_structure": "a calculated one from the Alexandria database"}, "values": {"mean_charges_e": {"Sb": 1.01, "Se": -0.51}, "charges_of_unlike_sites_e": {"Se1": -0.68, "Se2": -0.34}, "mean_basin_volumes_Å3": {"Sb": 24.1, "Se": 30.5}}, "ground_state": {"method": "r²SCAN+rVV10", "program": "our DFT code", "energy_above_hull_meV_per_atom": 10, "magnetic_order": "none"}, "notes_on_the_results": {"notes": ["The remaining notes are on the crystal's structure and ground state.", "The crystal lies 10 meV per atom above another structure of this formula, one built by analogy with a form of BiSe₂, in space group C2/m too but with its atoms arranged differently."]}, "run_times": {"this_property": ["Our DFT code, r²SCAN+rVV10 single point with Bader charges (6 atoms, 240 k-points): 13 s on 4 vCPUs (AMD EPYC)."]}}